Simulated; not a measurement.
{"formula": "La2CoNi3Sb4", "space_group": "P-4m2", "property": "Mössbauer parameters", "of": {"nucleus": "121Sb"}, "method": {"name": "r²SCAN", "program": "dft", "known_error": "In our tests its isomer shifts missed 16 measured ones by 0.5 mm/s on average, and its quadrupole couplings missed 83 measured ones of various elements, three of them Sb's, by 10% in the median."}, "notes": ["The parameters are for atoms at rest. Velocities are for the γ ray of 37.13 keV. The coupling is eQVzz, for the ground level's tabulated quadrupole moment Q of −543 mb (Stone, IAEA, INDC(NDS)-0833, 2021). A site's number counts its element's sites in the structure's order.", "The hyperfine field rests on the calculated magnetic order, leaves out its orbital and dipolar parts, and isn't given as a value. At Sb in Pd₂MnSb it was 15% too large (Phys. Rev. C 13, OSTI 7362589).", "The isomer shift is against InSb, from the density at the nucleus by a straight line that is fitted to the measured shifts of 16 sites. In our tests that line put InSb itself at +0.47 mm/s, and not at zero. How well it ranks similar crystals hasn't been tested.", "Spin–orbit coupling is left out, which can move the gradients at and beside Sb. In our tests it moved some heavy elements' by next to nothing, and Bi's in Bi₂Se₃ by over half.", "The gradients are those of the magnetic state, whose order, uneven filling of the orbitals or slight distortion can give a site a gradient or an asymmetry that the structure's symmetry forbids.", "The remaining notes are on the crystal's structure and ground state.", "r²SCAN puts the magnetic metals Cr, Fe and Co too low in energy beside many of their compounds, so one that has been made can seem unstable, most of all where that element is among its competing phases.", "r²SCAN can give a metal moments that are too large, or that the real one lacks, and can choose the wrong order."], "caution": "Some of these results are doubtful; see the notes after them.", "values": {"sites": {"Sb1": {"isomer_shift_mm_per_s": 0.4, "quadrupole_coupling_mm_per_s": 8.31, "Vzz_1e21_V_per_m2": -18.9, "asymmetry": 0, "Vzz_axis": "along c", "contact_hyperfine_field_T": null}, "Sb2": {"isomer_shift_mm_per_s": 0.34, "quadrupole_coupling_mm_per_s": 8.88, "Vzz_1e21_V_per_m2": -20.3, "asymmetry": 0, "Vzz_axis": "along c", "contact_hyperfine_field_T": null}, "Sb3": {"isomer_shift_mm_per_s": 2.2, "quadrupole_coupling_mm_per_s": -0.28, "contact_hyperfine_field_T": null}}, "mean_isomer_shift_mm_per_s": 1.28}, "structure": {"cell": {"a": 4.493, "c": 10.088}, "sites": [["La", "2g", 0, 0.5, 0.24], ["Co", "1a", 0, 0, 0], ["Ni", "1b", 0.5, 0.5, 0], ["Ni", "2g", 0, 0.5, 0.6192], ["Sb", "1c", 0.5, 0.5, 0.5], ["Sb", "1d", 0, 0, 0.5], ["Sb", "2g", 0, 0.5, 0.8702]], "relaxed_in": "r²SCAN", "starting_structure": "a calculated one from the Alexandria database"}, "ground_state": {"method": "r²SCAN", "program": "dft", "energy_above_hull_meV_per_atom": 32, "magnetic_order": "antiferromagnetic", "kind_of_order_is_decided_in_this_method": false}, "notes_on_the_results": {"notes": ["At Sb1 the calculation gives a contact hyperfine field of zero.", "At Sb2 the calculation gives a contact hyperfine field of zero.", "At Sb3, a coarser mesh of k-points changes the quadrupole coupling by 0.09 mm/s.", "So its gradient, in 10²¹ V/m², isn't given as a value: Vzz = +0.63 along c (towards a neighbouring Ni) and η = 0.03.", "At Sb3 the calculation gives a contact hyperfine field of size 11.4 T.", "By Löwdin's projections, Sb1's valence shell holds 1.63 s and 3.53 p electrons, of which the p orbital along the axis of Vzz holds 1.32 electrons, and the two across it 1.10 each on average; Sb2's valence shell holds 1.63 s and 3.52 p electrons, of which the p orbital along the axis of Vzz holds 1.32 electrons, and the two across it 1.10 each on average; Sb3's valence shell holds 1.55 s and 3.81 p electrons, of which the p orbital along the axis of Vzz holds 1.27 electrons, and the two across it 1.27 each on average. These counts move charge from anions to cations, so they compare only between sites with like neighbours, and to about 0.03 electron. In our tests such counts followed large changes of a gradient, but not always those of about 10%. In a few test crystals an s electron was worth about −19 mm/s of shift, and a p electron +1.", "The remaining notes are on the crystal's structure and ground state.", "The magnetic order is undecided, since the lowest states are too close to rank with confidence."]}, "run_times": {"this_property": ["r²SCAN single point with electric field gradients, 2 runs (20 atoms, spin-polarised): 84 s (256 k-points) and 89 s (484 k-points) on 16 vCPUs (AMD EPYC).", "r²SCAN single point (20 atoms, 256 k-points, spin-polarised): 93 s on 16 vCPUs (AMD EPYC).", "Together these used 71 vCPU-minutes."]}}